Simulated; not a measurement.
{"formula": "Cu2MgSe2", "space_group": "R-3m", "property": "refractive index and optical absorption", "method": {"name": "r²SCAN by independent particles, moved to HSE06's gap, without excitons, local fields, phonons or spin–orbit coupling", "program": "dft", "known_error": "In our tests on 54 crystals with direct gaps over 1.2 eV, it missed the refractive index measured below the gap by 3% on average, while Abbe numbers were about a quarter too high, and absorption near the edge was often only half the measured."}, "notes": ["The onsets share the error of HSE06's gap. In our tests on 80 compounds of Cu or Ag, HSE06 missed the measured gap by 0.35 eV on average, and was usually too narrow.", "The remaining notes are on the crystal's structure and ground state.", "r²SCAN puts Cu's and Ag's filled d levels too high, so such a compound's gap is typically 0.6 to 1.1 eV too narrow, and can close."], "caution": "Some of these results are doubtful; see the notes after them.", "structure": {"cell": {"a": 3.939, "c": 20.081}, "sites": [["Cu", "6c", 0, 0, 0.135], ["Mg", "3a", 0, 0, 0], ["Se", "6c", 0, 0, 0.2557]], "relaxed_in": "r²SCAN", "starting_structure": "a calculated one from the Alexandria database"}, "values": {"refractive_index_at_long_wavelengths": 2.82, "electronic_permittivity": 7.97, "refractive_index_at_589_nm": 3.04, "refractive_index_at_589_nm_by_polarisation": {"across c": 3.0, "along c": 3.14}, "birefringence_at_long_wavelengths": 0.089, "birefringence_at_589_nm": 0.141, "abbe_number": null, "onset_of_direct_absorption_at_1_per_μm_eV": 1.43, "onset_above_band_gap_eV": 0.04, "onset_of_direct_absorption_at_10_per_μm_eV": 2.83, "direct_absorption_at_589_nm_per_μm": 5.2, "efficiency_of_an_ideal_solar_cell_0.5_μm_thick_by_direct_absorption_percent": 31.0}, "ground_state": {"method": "r²SCAN", "program": "dft", "energy_above_hull_meV_per_atom": 71, "magnetic_order": "none"}, "notes_on_the_results": {"notes": ["Every transition is moved up by 0.63 eV, which makes the least direct gap 1.39 eV, as in HSE06. That is also its band gap.", "The transition across r²SCAN's least direct gap, at Γ, is allowed: its Kane energy 2|p|²/m is 4.53 eV, as a mean over polarisations (6.8 across c and 0.00 along c). That is summed over the 2 transitions within about 0.03 eV of the lowest.", "Some polarisation reaches 1 per μm at 1.41 eV, and at 1.62 eV all of them do, a spread of 0.21 eV. By axis, it is first reached at 1.41 eV across c and 1.62 eV along c.", "Up to 8 eV, the mean ε₂, smoothed by 0.1 eV, has peaks of 9.0 at 4.4 eV, 9.0 at 5.3 eV and 12 at 7.4 eV.", "Light of 589 nm lies above the direct gap, so the index there is the real part of a complex one, which we haven't tested and which can change fast with the wavelength. The mean index rises by 0.0945 from 656 to 486 nm, for an Abbe number of 21.6, which doesn't count, since the crystal absorbs at or near those wavelengths.", "Sunlight (AM1.5G) offers 33.3 mA/cm² above the band gap of 1.39 eV, of which a film 500 nm thick on a mirror, with no reflection at its front, absorbs 30.8. With only the radiative loss of a perfect absorber with that gap, a film's efficiency would be 31.0%.", "Spin–orbit coupling, which is left out, narrows the band gap by 0.09 eV, and may move the onsets by as much."]}, "run_times": {"this_property": ["HSE06 single point with band energies (5 atoms, 196 k-points, bands at 2 k-points): 22 s on 16 vCPUs (AMD EPYC).", "r²SCAN single point with independent-particle optics (5 atoms, 392 k-points, 59 bands, k·p interpolation between the k-points): 26 s on 4 vCPUs (AMD EPYC).", "r²SCAN single point with independent-particle optics (5 atoms, 392 k-points, 1 k-point for the optics, 8 empty bands): 9 s on 4 vCPUs (AMD EPYC).", "Together these used 8.2 vCPU-minutes."]}}